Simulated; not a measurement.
{"material": "amorphous Ti₆₁Ge₂₂Nb₁₇ oxide", "nominal_atomic_percent": {"Ge": 7.13, "Nb": 5.51, "O": 67.59, "Ti": 19.77}, "how_its_cells_were_made": "The learned potential PET-MAD-S 1.6 cooled 6 melts of about 101 atoms (starting temperature 2900 to 3400 K) at 65 to 74 K/ps, with its pressure corrected to DFT's, to 45% of their starting temperature, and then to 300 K in a few ps. VASP, in r²SCAN+rVV10 without spin, then relaxed each glass's atoms and volume at 0 K. Springs kept the hot anions from pairing. So fast a quench leaves more disorder than a real glass has, and the composition may really crystallise or unmix.", "cell": "Number 4 of 6. One cell's values scatter about the glass's.", "atoms_in_the_cell": {"Ge": 7, "Nb": 6, "O": 69, "Ti": 20}, "structure": {"method": "A learned potential's quench, last relaxed in r²SCAN+rVV10 by our DFT code.", "cubic_cell_side_angstrom": 11.132, "positions_angstrom": {"Ge": [[0.69, 6.55, 9.36], [3.75, 6.03, 6.68], [2.06, 3.48, 7.39], [4.57, 8.28, 10.79], [2.42, 10.45, 0.52], [2.9, 5.51, 11.08], [8.59, 0.49, 0.43]], "Nb": [[6.74, 2.16, 9.3], [11.03, 10.87, 5.91], [3.01, 10.88, 6.23], [5.12, 2.2, 6.86], [0.3, 4.56, 2.98], [3.76, 5.81, 3.73]], "O": [[10.66, 0.5, 8.12], [7.32, 9.11, 7.73], [8.83, 7.37, 5.44], [5.87, 8.52, 9.63], [3.34, 2.72, 6.48], [1.52, 5.18, 10.04], [8.1, 6.68, 2.48], [1.15, 9.3, 0.9], [5.5, 1.02, 8.35], [10.11, 8.51, 1.7], [5.85, 3.45, 8.08], [8.88, 2.12, 1.04], [5.51, 10.33, 3.42], [2.64, 5.1, 7.64], [6.69, 5.13, 0.43], [2.22, 6.37, 1.34], [8.2, 3.38, 9.21], [1.89, 2.65, 8.89], [5.99, 2.47, 10.93], [8.47, 3.2, 4.66], [1.7, 8.07, 3.26], [4.36, 7.5, 3.46], [3.2, 10.62, 2.03], [1.31, 9.53, 6.72], [0.55, 3.85, 1.26], [11.01, 2.94, 3.79], [1.98, 4.96, 3.69], [4.87, 8.67, 1.29], [9.92, 1.32, 5.59], [8.17, 7.4, 11.07], [9.2, 9.31, 9.52], [10.83, 6.43, 2.69], [10.78, 2.26, 10.19], [1.82, 7.62, 8.58], [9.54, 5.0, 10.62], [8.13, 1.1, 3.45], [8.01, 0.61, 9.89], [9.23, 4.35, 1.99], [7.36, 10.79, 5.28], [3.3, 9.52, 10.33], [6.33, 2.34, 5.49], [7.91, 6.46, 8.56], [3.99, 6.7, 10.39], [10.59, 6.05, 8.23], [0.69, 9.9, 9.63], [7.47, 10.69, 1.36], [1.51, 0.76, 5.63], [10.37, 5.09, 4.74], [8.22, 9.11, 3.74], [2.88, 7.09, 5.59], [9.22, 4.51, 6.89], [0.57, 3.43, 6.55], [0.32, 7.23, 5.82], [10.14, 10.89, 0.41], [6.54, 3.11, 2.39], [3.06, 9.68, 4.75], [3.84, 4.09, 0.2], [1.92, 0.79, 10.94], [2.31, 0.18, 8.15], [6.06, 8.45, 5.75], [4.65, 0.44, 5.98], [0.01, 7.37, 10.78], [11.11, 9.71, 4.53], [8.01, 1.15, 7.39], [4.51, 5.11, 5.35], [4.68, 4.88, 2.5], [9.42, 9.92, 6.69], [4.94, 6.81, 7.66], [3.85, 9.41, 7.52]], "Ti": [[9.32, 7.72, 3.13], [5.51, 3.9, 1.02], [1.56, 8.33, 5.1], [8.22, 2.92, 2.82], [2.11, 9.42, 8.6], [10.19, 3.39, 0.26], [5.47, 8.54, 7.47], [4.15, 9.32, 2.95], [8.3, 5.79, 0.85], [0.88, 7.6, 1.74], [10.23, 3.31, 5.48], [7.8, 9.01, 5.8], [7.75, 8.05, 9.46], [7.93, 1.41, 5.47], [9.0, 10.95, 8.24], [8.93, 4.96, 8.66], [10.03, 6.22, 6.17], [7.28, 10.6, 3.2], [10.57, 9.24, 10.91], [1.02, 1.14, 9.37]]}}, "density": {"method": "The volume that VASP's r²SCAN+rVV10 gave after the learned potential's quench.", "known_error": "It was 4% from the measured density (root mean square) in 45 oxide glasses and dense films.", "g_per_cm3": 3.76}, "thermal_conductivity": {"method": "Calculated by the harmonic theory of Allen and Feldman, in r²SCAN+rVV10 without spin, by our plane-wave PAW DFT code. That relaxed the cell's atoms again at its volume, to 0.003 eV/Å, and found its force constants by perturbation theory, at 500 eV and Γ. They were interpolated to 4×4×4 wavevectors, with the long-ranged forces of the Born charges. A mode's diffusivity sums its couplings to the others by the heat flux, and we gave that sum's delta function a Gaussian's standard deviation of 1.1 meV, which is four spacings of the lower half of the modes. The modes have Bose–Einstein statistics, and the structure is frozen at every temperature. Anharmonicity, the long free paths of sound waves, any electrons' heat and a film's interfaces are left out.", "known_error": "It usually reads low, and it failed its check on films. For about 55 bulk oxide glasses at room temperature, it gave a median 0.8 of the measured value, and 0.65 to 1.1 for eight in ten. About a quarter of those were measured as diffusivities, which we multiplied by our own heat capacities. For 19 oxide and nitride films the median was 0.8 too, but that range was 0.5 to 1.6, and it predicted the changes between one laboratory's films no better than assuming none. In–Zn and In–Ga–Zn oxides read 0.45 to 0.75, and no oxide of Hf or Zr could be checked. Other temperatures are nearly unchecked, and the cold values can be much lower still, as Si₃N₄'s was at 100 K.", "cautions": ["Some of these results are doubtful; see the notes after them."], "at_300_k_w_per_m_k": 0.862, "along_x_y_and_z_at_300_k_w_per_m_k": [0.868, 0.859, 0.86], "by_temperature_w_per_m_k": {"100 K": 0.431, "150 K": 0.595, "200 K": 0.712, "250 K": 0.798, "300 K": 0.862, "400 K": 0.946, "500 K": 0.995, "600 K": 1.03}, "notes_on_the_results": {"cautions": ["In this cell, some interpolated modes away from Γ are imaginary, and are left out."]}}, "dielectric_response": {"method": "Perturbation theory in r²SCAN+rVV10 by our DFT code, on a shifted 2×2×2 mesh, with the ions' part from the harmonic modes at Γ. One soft mode can dominate that part in a cell.", "known_error": "These weren't themselves checked against measurements. In 356 oxide cells both constants were a median 2% above those of a method in VASP, whose static constant erred by about 25% against measured oxides. That one was 1.6 to 1.8 times too high for five of nine films with much La or Zr, and only 0.4 to 0.6 of the four highest measured constants, those of Nb₂O₅, SrTa₂O₆, LaLuO₃ and a bismuth borate.", "electronic_dielectric_constant": 4.34, "static_dielectric_constant": 20.1, "mean_born_charges_e": {"Ge": 3.87, "Nb": 5.81, "O": -2.39, "Ti": 5.16}}, "run_times": ["r²SCAN+rVV10 relaxation, perturbation theory with a field and Allen–Feldman sums in our DFT code (102 atoms): 696 s on 16 vCPUs (AMD EPYC)."]}